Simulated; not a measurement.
{"formula": "Rb2AsP2", "space_group": "Fmmm", "property": "refractive index and optical absorption", "method": {"name": "r²SCAN+rVV10 by independent particles, moved to HSE06's gap, without excitons, local fields, phonons or spin–orbit coupling", "program": "dft", "known_error": "In our tests on 54 crystals with direct gaps over 1.2 eV, it missed the refractive index measured below the gap by 3% on average, while Abbe numbers were about a quarter too high, and absorption near the edge was often only half the measured."}, "notes": ["Local fields, which are strong in a molecule or a molecular ion, would lower the index most along its bonds, and can halve the birefringence.", "The onsets share the error of HSE06's gap. In our tests on 150 semiconductors to which it gave 1 to 4 eV, HSE06 missed the measured gap by 0.3 eV on average, and was up to about 1 eV too narrow in ionic ones.", "Coordinates of k are in the reciprocal axes of the conventional cell."], "caution": "The crystal's structure or ground state is in some doubt; see the notes after the results.", "structure": {"cell": {"a": 9.09, "b": 9.745, "c": 14.566}, "sites": [["Rb", "8f", 0.25, 0.25, 0.25], ["Rb", "8h", 0, 0.2227, 0], ["As", "8i", 0, 0, 0.3453], ["P", "16n", 0.2147, 0, 0.4263]], "relaxed_in": "r²SCAN+rVV10", "starting_structure": "a calculated one from the Open Quantum Materials Database"}, "values": {"refractive_index_at_long_wavelengths": 2.54, "electronic_permittivity": 6.46, "refractive_index_at_589_nm": 3.47, "refractive_index_at_589_nm_by_polarisation": {"along a": 2.51, "along b": 1.98, "along c": 5.27}, "birefringence_at_long_wavelengths": 0.793, "birefringence_at_589_nm": 3.294, "abbe_number": null, "onset_of_direct_absorption_at_1_per_μm_eV": 1.49, "onset_above_band_gap_eV": 0.33, "onset_of_direct_absorption_at_10_per_μm_eV": 1.75, "direct_absorption_at_589_nm_per_μm": 20, "efficiency_of_an_ideal_solar_cell_0.5_μm_thick_by_direct_absorption_percent": 23.7}, "ground_state": {"method": "r²SCAN+rVV10", "program": "dft", "energy_above_hull_meV_per_atom": 14, "magnetic_order": "none"}, "notes_on_the_results": {"notes": ["Every transition is moved up by 0.37 eV, which makes the least direct gap 1.20 eV, as in HSE06. The band gap in HSE06 is 1.16 eV, and without phonons nothing is absorbed between the two.", "The transition across r²SCAN+rVV10's least direct gap, at the zone-boundary point k = (0, 1, 0), is weak: its Kane energy 2|p|²/m is 0.05 eV, as a mean over polarisations (0.00 along a, 0.14 along b and 0.00 along c). The first transition at that point whose mean Kane energy is 1 eV or more lies 2.35 eV higher.", "Some polarisation reaches 1 per μm at 1.48 eV, and at 1.83 eV all of them do, a spread of 0.35 eV. By axis, it is first reached at 1.48 eV along a, 1.69 eV along b and 1.83 eV along c.", "Up to 8 eV, the mean ε₂, smoothed by 0.1 eV, has peaks of 8.1 at 2.3 eV, 6.1 at 4.0 eV, 7.9 at 5.8 eV and 5.4 at 7.2 eV.", "Light of 589 nm lies above the direct gap, so the index there is the real part of a complex one, which we haven't tested and which can change fast with the wavelength. The mean index doesn't rise from 656 nm to 486, where it is 3.07 and 1.51, so it has no Abbe number.", "Sunlight (AM1.5G) offers 42.0 mA/cm² above the band gap of 1.16 eV, of which a film 500 nm thick on a mirror, with no reflection at its front, absorbs 30.1. With only the radiative loss of a perfect absorber with that gap, a film's efficiency would be 23.7%.", "The remaining notes are on the crystal's structure and ground state.", "At its size, the gap in r²SCAN+rVV10 is typically 20 to 40% too narrow, by our tests, and can be under half the real one."]}, "run_times": {"this_property": ["HSE06 single point with band energies (10 atoms, 45 k-points, bands at 5 k-points): 10 s on 16 vCPUs (AMD EPYC).", "r²SCAN+rVV10 single point with independent-particle optics (10 atoms, 96 k-points, 48-point k-mesh for the optics, 100 bands, k·p interpolation between the k-points): 45 s on 4 vCPUs (Intel Xeon).", "r²SCAN+rVV10 single point with independent-particle optics (10 atoms, 96 k-points, 1 k-point for the optics, 17 empty bands): 25 s on 4 vCPUs (Intel Xeon).", "Together these used 7.3 vCPU-minutes."]}}